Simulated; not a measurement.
{"formula": "Pb2(Se2)(SeH)2", "space_group": "P1", "property": "refractive index and optical absorption", "method": {"name": "r²SCAN+rVV10 by independent particles, moved to HSE06's gap, without excitons, local fields, phonons or spin–orbit coupling", "program": "dft", "known_error": "In our tests on 54 crystals with direct gaps over 1.2 eV, it missed the refractive index measured below the gap by 3% on average, while Abbe numbers were about a quarter too high, and absorption near the edge was often only half the measured."}, "notes": ["Local fields, which are strong in a molecule or a molecular ion, would lower the index most along its bonds, and can halve the birefringence. If p, d or f levels of Pb form a band edge, spin–orbit coupling mixes them, which can brighten a weak or forbidden transition, though not one that parity forbids, and can shrink the spread between polarisations.", "The onsets share the error of HSE06's gap. In our tests on 56 compounds of Tl, Pb or Bi, HSE06 without spin–orbit coupling missed the measured gap by 0.5 eV on average, and was usually too wide.", "Coordinates of k are in the reciprocal axes of the conventional cell.", "The remaining notes are on the crystal's structure and ground state.", "Without spin–orbit coupling, the gap in r²SCAN+rVV10 of a compound of Pb, Bi or Po can be far wider than the real one, as it is in PbTe and Bi₂Te₃.", "With spin–orbit coupling a gap in r²SCAN+rVV10 is usually too narrow, so it needn't be nearer the real one than the gap without."], "caution": "Some of these results are doubtful; see the notes after them.", "values": {"refractive_index_at_long_wavelengths": 3.02, "electronic_permittivity": 9.12, "refractive_index_at_589_nm": 3.67, "refractive_index_at_589_nm_by_polarisation": {"at 37° from a": 3.29, "at 14° from c": 3.5, "at 35° from b": 4.18}, "birefringence_at_long_wavelengths": 0.432, "birefringence_at_589_nm": 0.889, "abbe_number": null, "onset_of_direct_absorption_at_1_per_μm_eV": 1.47, "onset_above_band_gap_eV": 0.09, "onset_of_direct_absorption_at_10_per_μm_eV": 2.27, "direct_absorption_at_589_nm_per_μm": 5.9, "efficiency_of_an_ideal_solar_cell_0.5_μm_thick_by_direct_absorption_percent": 28.7}, "structure": {"cell": {"a": 4.312, "b": 6.003, "c": 7.959, "alpha": 102.81, "beta": 90.21, "gamma": 97.36}, "sites": [["Pb", "1a", 0, 0, 0], ["Pb", "1a", 0.0949, 0.3487, 0.5817], ["H", "1a", 0.4679, 0.537, 1.0328], ["H", "1a", 0.4979, 0.9366, 0.331], ["Se", "1a", 0.1326, 0.4892, 0.9828], ["Se", "1a", 0.4888, 1.0442, 0.7389], ["Se", "1a", 0.5051, 0.1573, 0.2742], ["Se", "1a", 0.5987, 0.698, 0.5506]], "relaxed_in": "r²SCAN+rVV10", "starting_structure": "a calculated one from the Alexandria database"}, "ground_state": {"method": "r²SCAN+rVV10", "program": "dft", "energy_above_hull_meV_per_atom": 54, "magnetic_order": "none"}, "notes_on_the_results": {"notes": ["Every transition is moved up by 0.33 eV, which makes the least direct gap 1.41 eV, as in HSE06. The band gap in HSE06 is 1.37 eV, and without phonons nothing is absorbed between the two.", "The transition across r²SCAN+rVV10's least direct gap, at a point near k = (0.49, −0.41, 0.01), is weak: its Kane energy 2|p|²/m is 0.84 eV, as a mean over polarisations. The first transition at that point whose mean Kane energy is 1 eV or more lies 0.88 eV higher.", "Some polarisation reaches 1 per μm at 1.42 eV, and at 1.92 eV all of them do, a spread of 0.50 eV. The first polarisation lies at 15° from a and the last at 34° from b, 74° apart.", "Up to 8 eV, the mean ε₂, smoothed by 0.1 eV, has a peak of 15 at 3.9 eV.", "Light of 589 nm lies above the direct gap, so the index there is the real part of a complex one, which we haven't tested and which can change fast with the wavelength. The mean index rises by 0.2868 from 656 to 486 nm, for an Abbe number of 9.3, which doesn't count, since the crystal absorbs at or near those wavelengths.", "Sunlight (AM1.5G) offers 33.9 mA/cm² above the band gap of 1.37 eV, of which a film 500 nm thick on a mirror, with no reflection at its front, absorbs 29.0. With only the radiative loss of a perfect absorber with that gap, a film's efficiency would be 28.7%.", "Spin–orbit coupling, which is left out, narrows the least direct gap by 0.36 eV, and may move the onsets by as much. The absorption at 589 nm could then be much stronger. A solar cell's efficiency could be far from this one.", "The remaining notes are on the crystal's structure and ground state.", "The crystal's relaxation moved far from the starting structure."]}, "run_times": {"this_property": ["HSE06 single point with band energies (8 atoms, 84 k-points, bands at 7 k-points): 19 s on 16 vCPUs (AMD EPYC).", "r²SCAN+rVV10 single point with independent-particle optics (8 atoms, 96 k-points, 48-point k-mesh for the optics, 84 bands, k·p interpolation between the k-points): 63 s on 4 vCPUs (Intel Xeon).", "r²SCAN+rVV10 single point with independent-particle optics (8 atoms, 96 k-points, 1 k-point for the optics, 13 empty bands): 26 s on 4 vCPUs (AMD EPYC).", "Together these used 11 vCPU-minutes."]}}